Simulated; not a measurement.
{"formula": "Ag2AlBSe4", "space_group": "I-4", "property": "point defect", "of": {"defect": "Al vacancy"}, "method": {"name": "HSE06 supercell at one k-point, with the atoms held where r²SCAN left them after a search in PBEsol, and corrected for its size", "program": "VASP 6.6.1, with our DFT code for the band gap and the permittivities, and pydefect 0.10.1 for the correction"}, "notes": ["Charges from +3 to −3 were calculated, in a supercell of 48 atoms whose images lie 10.6 Å apart. There, at one mean-value k-point, away from Γ, VASP relaxed 33 defect structures with PBEsol, and then, with r²SCAN, the best at each charge that the defect held. A relaxation stops, often at its first step in the second functional, once it is predicted to gain under 4 meV more in the first or 8 meV in the second, and that gain is counted. One that runs out of steps may have up to 50 meV left. The size correction (after Kumagai and Oba) uses a static permittivity of 8.7 to 9.8 by axis.", "At a charge of −1 or above, the vacancy's holes can bond the anions around it in many ways. So further starting structures brought those anions together, or moved one towards the empty site. The most promising new structures, if any, were also relaxed in r²SCAN, and count where it finds them clearly lower. A still lower one isn't ruled out.", "The remaining notes are on the crystal's structure and ground state.", "r²SCAN puts Cu's and Ag's filled d levels too high, so such a compound's gap is typically 0.6 to 1.1 eV too narrow, and can close."], "caution": "Some of these results are doubtful; see the notes after them.", "values": {"host_band_gap_eV": 2.36, "stable_charges": [2, 1, -1, -2, -3], "transition_levels": [{"charges": "+2/+1", "above_valence_band_eV": 0.36, "below_conduction_band_eV": 2.0}, {"charges": "+1/-1", "above_valence_band_eV": 0.66, "below_conduction_band_eV": 1.71}, {"charges": "-1/-2", "above_valence_band_eV": 0.93, "below_conduction_band_eV": 1.44}, {"charges": "-2/-3", "above_valence_band_eV": 1.34, "below_conduction_band_eV": 1.02}]}, "structure": {"cell": {"a": 5.87, "c": 10.145}, "sites": [["Ag", "2a", 0, 0, 0], ["Ag", "2c", 0, 0.5, 0.25], ["Al", "2b", 0, 0, 0.5], ["B", "2d", 0, 0.5, 0.75], ["Se", "8g", 0.191, 0.2773, 0.635]], "relaxed_in": "r²SCAN", "starting_structure": "a calculated one from the Alexandria database"}, "ground_state": {"method": "r²SCAN", "program": "our DFT code", "energy_above_hull_meV_per_atom": 37, "magnetic_order": "none"}, "notes_on_the_results": {"notes": ["VASP then ran HSE06 on seven of the defect's structures and on the perfect cell, with the atoms held. Those are the states that were stable in r²SCAN or might become so, and the hybrid hasn't tested any other charge. The valence-band top is the perfect cell's highest level, moved by r²SCAN's step from its k-point to the true top, and the gap of 2.4 eV is HSE06's by our DFT code.", "As the Fermi level rises through the gap, the defect's charge goes from +2 to +1, then −1, then −2, then −3. (+2/+1) lies 0.36 eV above the valence-band top and 2.00 eV below the conduction-band bottom. (+1/−1) lies 0.66 eV above the valence-band top and 1.71 eV below the conduction-band bottom. It takes more than one electron at once (negative U), and there the charge 0 lies 0.25 eV higher. (−1/−2) lies 0.93 eV above the valence-band top and 1.44 eV below the conduction-band bottom. (−2/−3) lies 1.34 eV above the valence-band top and 1.02 eV below the conduction-band bottom.", "Counting from the valence-band top, the study from r²SCAN's energies, in the same gap, has (+2/+1) at 0.40 eV; (+1/−2) at 0.60 eV; (−2/−3) at 1.50 eV. Not all of that study's levels are settled.", "At a charge of −3, its 4 nearest Se (at first 2.40 Å away) move about 0.15 Å inwards. At a charge of −2, with one unpaired electron and 57% of the atoms' spin on five Se, its 4 nearest Se (at first 2.40 Å away) move about 0.1 Å inwards. At a charge of −1, with two unpaired electrons and 49% of the atoms' spin on four Se, its 4 nearest Se (at first 2.40 Å away) move about 0.15 Å inwards. At a charge of +1, one Se atom nearby moves 3.1 Å, into the empty site, and then has 3 Se at 2.41 to 2.75 Å. At a charge of +2, with one unpaired electron and 48% of the atoms' spin on one Se, one Se atom nearby moves 2.6 Å, into the empty site, and then has 3 Se at 2.38 to 2.87 Å.", "At a charge of −1 a carrier has a wide orbital, which in so small a cell gains up to 0.12 eV too much by exchange with itself, so it may be bound that much less.", "Each charge's spin was chosen at a k-point that splits degenerate levels, and in PBEsol unless another came close there, so a higher one may be the true one. At a charge of +1 and +2 it has in effect become Se on Al's site beside a vacancy of Se. No barrier to that change was calculated, so a plain vacancy may persist, with other levels. Only the nearest neighbours are listed, so longer bonds may be left out."], "on_the_method": {"known_error": "This sort of defect wasn't checked systematically, but donors' levels deeper than 0.1 eV were 0.3 eV from measured ones on average, and anion vacancies' 0.5 eV."}}, "run_times": {"this_property": ["Our DFT code, r²SCAN single point (8 atoms, 4×4×4 k-mesh): 5 s on 4 vCPUs (AMD EPYC 9R45).", "Our DFT code, HSE06 single point with band energies (8 atoms, 4×4×4 k-mesh, bands at 1 k-point): 47 s on 16 vCPUs (AMD EPYC).", "Our DFT code, r²SCAN single point with band energies (8 atoms, 5×5×5 k-mesh, bands at 4 k-points): 10 s on 4 vCPUs (AMD EPYC).", "Our DFT code, r²SCAN DFPT Γ-point phonons, permittivity and Born charges with their ground state (8 atoms, 5×5×5 k-mesh, further k-points of its own for the field's response): 48 s on 16 vCPUs (AMD EPYC).", "pydefect, finite-size charge corrections, 52 runs: 2 to 4 s each on 4 vCPUs (AMD EPYC), summing to 2.4 min.", "Its runs, timed or not, include those on the perfect crystal, and the semilocal search for the defect's structures."]}}